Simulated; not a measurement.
{"formula": "MnSiO3", "space_group": "C2/c", "property": "relaxed structure and formation energy", "method": {"name": "r²SCAN+U (U = 1.7 eV on Mn)", "program": "dft", "known_error": "On oxides and halides with a U in our tests, it missed measured formation enthalpies by 0.03 eV per atom and volumes by 1% on average. Its competing phases and elements may have used one too. Put on one zero, their energies agreed within 0.13 meV per atom in nine of ten, but about one magnetic run in fifty ended in another state."}, "notes": ["The hull is built from a list of measured and predicted phases of these elements, in the same method. Most of those were relaxed by a learned potential and then loosely by DFT, which in a few left the potential's cell as it was.", "The energies of the metals with a U, and of O₂, F₂ and Cl₂, each have a shift that is fitted to measured formation enthalpies.", "A label such as Mn1 counts that element's sites, in the structure's order.", "The formation energy is relative to Mn's fitted energy, diamond Si and O₂'s fitted energy.", "The relaxed crystal is itself among the listed phases, one from the Materials Project.", "In our tests on oxides of divalent Mn or Ni, the gap in r²SCAN with a U was mostly too narrow, by up to 1.8 eV.", "r²SCAN+U can choose the wrong magnetic order, or give one to a crystal that really has none."], "caution": "Some of these results are doubtful; see the notes after them.", "structure": {"cell": {"a": 9.917, "b": 9.253, "c": 5.362, "beta": 109.28}, "sites": [["Mn", "4e", 0, 0.1018, 0.25], ["Mn", "4e", 0, 0.742, 0.25], ["Si", "8f", 0.2022, 0.4142, 0.2308], ["O", "8f", 0.1245, 0.0892, 0.661], ["O", "8f", 0.1258, 0.2611, 0.1393], ["O", "8f", 0.1477, 0.4832, 0.4637]], "relaxed_in": "r²SCAN+U (U = 1.7 eV on Mn)", "before_relaxation": {"source": "a calculated one from the Materials Project", "space_group": "C2/c", "cell": {"a": 9.87, "b": 9.286, "c": 5.342, "beta": 109.37}, "sites": [["Mn", "4e", 0, 0.1042, 0.25], ["Mn", "4e", 0, 0.7485, 0.25], ["Si", "8f", 0.2003, 0.4153, 0.2319], ["O", "8f", 0.125, 0.0869, 0.6598], ["O", "8f", 0.125, 0.2619, 0.1364], ["O", "8f", 0.1461, 0.4791, 0.4692]]}}, "values": {"formation_energy_eV_per_atom": -2.706, "energy_above_hull_meV_per_atom": 5, "band_gap_eV": 3.22, "gap_is_direct": false, "least_direct_gap_eV": 3.37, "density_g_per_cm3": 3.75, "volume_Å3_per_atom": 11.61, "magnetic_order": "antiferromagnetic", "kind_of_order_is_decided_in_this_method": true, "net_moment_μB_per_formula_unit": 0.0, "dimensions_of_bonding": 3, "is_polar": false, "nearest_neighbours_Å": {"Si–O": 1.61, "Mn–O": 2.05}, "neighbours": {"Mn1": "6 O (4 at 2.14 and 2 at 2.29 Å) [MnO₆ octahedron, angles 79 to 98°]", "Mn2": "6 O (2 at 2.05, 2 at 2.14 and 2 at 2.84 Å) [2 more O at 3.21 Å]", "Si": "4 O at 1.61 to 1.65 Å [SiO₄ tetrahedron, angles 105 to 115°]", "O1": "1 Si at 1.62 Å and 3 Mn (2 at 2.14 and 1 at 2.29 Å)", "O2": "1 Si at 1.61 Å and 2 Mn at 2.05 and 2.14 Å", "O3": "2 Si at 1.64 and 1.65 Å (142° apart) and 1 Mn at 2.84 Å"}, "shortest_distances_of_other_pairs_Å": {"Mn–Mn": 3.05, "Mn–Si": 3.06, "Si–Si": 3.12}, "lowest_mixture_of_other_formulas": [{"formula": "Mn2SiO4", "space_group": "Pnma", "share_of_atoms": 0.7, "formation_energy_eV_per_atom": -2.529, "structure_is_from": "the Materials Project"}, {"formula": "SiO2", "space_group": "P3_221", "share_of_atoms": 0.3, "formation_energy_eV_per_atom": -3.12, "structure_is_from": "the Materials Project"}], "energy_above_that_mixture_meV_per_atom": 0}, "measured": ["Measured on MnSiO3 (triclinic, P-1): density 3.71 g/cm³.", "Measured on MnSiO3 (P-1): density 3.72 g/cm³ (298 K).", "Measured on MnSiO3 (P-1): formation enthalpy -315.7 kcal/mol (298 K, crystalline).", "Measured on MnSiO3 (rhodonite, P-1): formation enthalpy -1320.9 kJ/mol, or -2.738 eV/atom (298.15 K).", "Measured on MnSiO3 (rhodonite, P-1): formation enthalpy -1320.9 kJ/mol (298.15 K).", "Measured on MnSiO3 (P-1): volume 11.50 Å³/atom (diffraction).", "Measured on MnSiO3 (P-1): volume 11.60 Å³/atom (diffraction)."], "notes_on_the_results": {"notes": ["DFT reaches this structure both by itself and after a learned potential has taken the relaxation's first steps. No distortion of lower symmetry was looked for, except any that an order of spins or orbitals brings, so the crystal may be unstable against one.", "Through its 6 O, Mn1 shares edges with 5 Mn, and corners with 6 Si. Through its 6 O, Mn2 shares edges with 3 Mn and 2 Si, and corners with 4 Si. Through its 4 O, Si shares an edge with 1 Mn, and corners with 5 Mn and 2 Si (Si–O–Si 142°).", "The crystal lies 5 meV per atom above another structure of this formula, a measured one (COD 1544673) in space group P-1. That structure has a formation energy of −2.711 eV per atom and 11.6 Å³ per atom, and is listed with 70 atoms in its primitive cell. On its own mesh of k-points, that structure's gap is 3.2 eV in r²SCAN+U (a full calculation may find another magnetic order, and a gap that differs by about 1 eV).", "Occupations of the d shells' natural orbitals, out of 1 for each spin, with U = 1.7 eV on Mn: Mn1, majority 1.00 × 3, 0.99 × 2 and minority 0.09, 0.08, 0.03, 0.02 × 2; Mn2, majority 1.00 × 3, 0.99, 0.97 and minority 0.11, 0.06, 0.04, 0.03, 0.02.", "The band gap is indirect, from the zone-boundary point k = (1, 0, −0.5) to Γ. The least direct gap lies at Γ. Here k is in the reciprocal axes of the conventional cell."]}, "run_times": {"relaxation_and_ground_state": ["The learned potential PET-OMat, first guess at the structure, which DFT may not use (20 atoms): 8 s on 4 vCPUs (Intel Xeon).", "r²SCAN+U single point, 24 runs (spin-polarised): from 4 s (20 atoms, 30 k-points, light settings) to 55 s (20 atoms, 168 k-points) on 4 vCPUs, summing to 7.6 min.", "r²SCAN+U single point, 5 runs (40 atoms, spin-polarised, light settings): from 5 s (16 k-points) to 13 s (15 k-points) on 16 vCPUs (AMD EPYC), summing to 34 s.", "r²SCAN+U single point, 2 runs (spin-polarised): 3 s (40 atoms, 16 k-points, light settings) and 3 s (20 atoms, 168 k-points) on one H100 GPU.", "r²SCAN+U relaxation, 2 runs (20 atoms, spin-polarised): 8 s (30 k-points, 6 steps) and 13 s (45 k-points, 8 steps) on 16 vCPUs (AMD EPYC).", "r²SCAN+U relaxation, 2 runs (20 atoms, 45 k-points, spin-polarised, 8 steps): 35 to 39 s each on 4 vCPUs.", "r²SCAN+U single point with band energies, 2 runs (20 atoms, 168 k-points, spin-polarised): 84 s (bands at 20 k-points) and 90 s (bands at 106 k-points) on 4 vCPUs (Intel Xeon 6975P-C).", "Together these used 62 vCPU-minutes and 6 s of an H100."]}}